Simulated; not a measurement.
{"formula": "Zr4AuGe", "space_group": "P4/mcc", "property": "electric field gradients and quadrupole couplings", "method": {"name": "r²SCAN", "program": "dft", "known_error": "These runs use's own PAW data, which differ from the ground state's."}, "notes": ["The gradients are for atoms at rest. Vzz is the tensor's principal value of largest size. A coupling is the size of eQVzz/h, for the isotope's tabulated quadrupole moment Q (Stone, IAEA, INDC(NDS)-0833, 2021).", "Spin–orbit coupling is left out, which can move the gradients at and beside Au. In our tests it moved some heavy elements' by next to nothing, and Bi's in Bi₂Se₃ by over half."], "caution": "Some of these results are doubtful; see the notes after them.", "values": {"sites": {"Zr": {"Vzz_1e21_V_per_m2": 5.92, "asymmetry": 0.18, "isotope": "91Zr", "quadrupole_coupling_size_MHz": 25.2, "highest_NQR_line_MHz": 7.51}, "Au": {"Vzz_1e21_V_per_m2": 9.53, "asymmetry": 0.0, "Vzz_axis": "along c (towards a neighbouring Au)", "isotope": "197Au", "quadrupole_coupling_size_MHz": 126, "highest_NQR_line_MHz": 63.0}, "Ge": {"Vzz_1e21_V_per_m2": 13.7, "asymmetry": 0.0, "isotope": "73Ge", "quadrupole_coupling_size_MHz": 65.1, "highest_NQR_line_MHz": 10.8}}}, "structure": {"cell": {"a": 6.707, "c": 5.513}, "sites": [["Zr", "8m", 0.1587, 0.3485, 0], ["Au", "2a", 0, 0, 0.25], ["Ge", "2c", 0.5, 0.5, 0.25]], "relaxed_in": "r²SCAN", "starting_structure": "a calculated one from the Alexandria database"}, "ground_state": {"method": "r²SCAN", "program": "dft", "energy_above_hull_meV_per_atom": 48, "magnetic_order": "none"}, "notes_on_the_results": {"notes": ["By Löwdin's projections in the DFT code, Au's d orbitals hold 9.47 electrons, and dxy + dx²−y² − (dxz + dyz)/2 − dz² is 0.00, with z along the axis of Vzz. These counts move charge from anions to cations, so they compare only between sites with like neighbours, and to about 0.03 electron. A positive imbalance makes Vzz more positive, but uneven p orbitals, which aren't counted, often outweigh it.", "The gradient at Au is less sure than the known error says. Those of linear gold(I) were 11 to 38% too small, and those of square-planar gold(III) up to 1.9 mm/s off, most of all where the measured one is near zero.", "At Zr and Ge, a coarser mesh of k-points may change the gradient by up to a quarter, or by 0.04 × 10²¹ V/m² where it is small."]}, "run_times": {"this_property": ["r²SCAN single point with electric field gradients (12 atoms, 768 k-points): 54 s on 4 vCPUs (Intel Xeon).", "r²SCAN single point with electric field gradients on a coarser k-mesh as a check (12 atoms, 360 k-points): 31 s on 4 vCPUs (Intel Xeon).", "r²SCAN single point (12 atoms, 360 k-points): 52 s on 4 vCPUs (Intel Xeon).", "Together these used 9.1 vCPU-minutes."]}}